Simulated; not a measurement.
{"material": "amorphous SiO₂/largely crystalline HfO₂ with an oxide layer of 50% Ga and 50% Lu", "family": "dipole layers between amorphous silica and largely crystalline hafnia", "design": {"dopant": "Ga", "codopant": "Lu", "share": 50}, "added_cations_1e14_per_cm2": {"Ga": 3.63, "Lu": 3.63}, "method": "Learned potentials made this structure. NEP89 quenched the two films, and PET-MAD relaxed them, and then, with every mass set to 25 u, melted the middle of the stack at 5000 K, held it at 3200 K for 4.5 ps, cooled it to 1400 K in 9 ps and then to 100 K, and relaxed it. r²SCAN at 500 eV (PAW, Γ point, dipole correction) then relaxed it for up to 12 steps, towards 0.12 eV/Å. Atoms tagged 0 stayed where the potentials put them, and those tagged 2 moved as one body. The undoped stacks' and crystalline oxides' values were calculated beforehand in the DFT code, with the same PAW files. A threshold shift is the vacuum step of a blank, which is the same stack with a layer of HfO₂, less this stack's.", "check_against_measurements": "This method missed its check: for six elements, differences between mean shifts were 0.32 V off, where 0.25 was allowed and predicting no change gives 0.44. That supports a large change's direction, and not its size. The other quantities are unchecked. No measured shift was compared for Ga. No measured shift was compared for Lu.", "limits": "There is no silicon channel, gate metal or fixed charge, and the layer was put at the interface by hand. The potentials have no explicit long-range electrostatics. PET-MAD's energies favour large dipoles more than r²SCAN's do, so it probably exaggerates differences between layers. The slab's free faces can set its gap. The melt's height is fixed by an assumed volume for each oxide, which the added thickness mostly repeats.", "note": "This is one small glass. Its step scatters from glass to glass by 0.6 to 1.2 V, depending on the layer, so only the mean of many is a prediction. A state's shares are as the DFT code divides it among the atoms, and another division would give other shares.", "zero_of_the_shifts": "The blank only adds HfO₂ to HfO₂, which should shift nothing, yet its vacuum step lies 0.26 ± 0.05 V from that of the stack with no layer, for an unknown cause. So the zero of these shifts is unsure by about that much, and those from the blank were mostly more negative than the measured ones.", "threshold_shift_of_all_cells_V": {"mean": 0.022, "standard_error": 0.071, "cells": 127, "mean_from_the_stack_with_no_layer": 0.288}, "r2SCAN": {"vacuum_step_hafnia_less_silica_eV": -1.626, "slab_gap_eV": 3.618, "highest_filled_state_shares": {"Si": 0.0, "O": 0.93, "Hf": 0.03, "Ga": 0.02, "Lu": 0.02}, "lowest_empty_state_shares": {"Si": 0.02, "O": 0.58, "Hf": 0.06, "Ga": 0.27, "Lu": 0.06}, "threshold_shift_V": -0.306, "largest_force_left_eV_per_angstrom": 0.052, "dopants": {"Ga": {"effective_coordination_number": 3.79, "oxygen_bond_angstrom": 1.849, "share_of_its_oxygens_on_Si": 0.36, "share_of_its_oxygens_on_Hf": 0.36}, "Lu": {"effective_coordination_number": 4.87, "oxygen_bond_angstrom": 2.207, "share_of_its_oxygens_on_Si": 0.27, "share_of_its_oxygens_on_Hf": 0.73}}, "Si_O_Si_bridges": 44, "oxygens_on_one_Si": 8, "O_O_bonds": 0}, "structure_from_the_learned_potentials": {"cell_angstrom": [10.5, 10.5, 29.0], "elements": "Si O O O O Si Si O O O Si O Si O O Si Si O Si Si O O O O O O O Si O O Si O O O O O O O Si O Si Si O O Si O Si O O O O Si O O O O Si O O O Si O O Si O O Si O O Si Si Si O Hf Hf O O O O O O O O Hf O Hf O O O O O Hf O Hf O Hf O O O O O Hf Hf O O Hf Hf O O O O O Hf Hf O O O O Hf Hf O O O O Hf Hf O O O O Hf Hf O O Hf Hf O Hf Hf O O O Hf O O O Ga Lu Lu O O O Lu Lu Ga O Ga O O O O Ga O O", "tags": "00000101101101110010101010110010110000110110010101101101111000011010010022122212111111222121212112212111221211122211112212211211122222211221221111111111111111111111", "positions_angstrom": [[2.89, 8.423, 5.911], [7.888, 6.806, 6.259], [8.286, 2.009, 7.237], [9.665, 8.575, 5.763], [4.387, 8.602, 5.336], [10.294, 2.582, 15.265], [6.776, 9.222, 8.792], [4.164, 3.38, 9.871], [1.141, 5.073, 13.314], [8.072, 8.752, 7.928], [10.141, 8.749, 11.078], [0.097, 5.35, 10.755], [1.938, 3.24, 6.978], [7.118, 0.015, 9.734], [6.798, 7.469, 12.815], [9.466, 6.158, 9.916], [1.843, 8.073, 8.452], [3.144, 2.26, 6.498], [7.429, 7.649, 11.333], [1.388, 6.0, 6.453], [8.025, 1.041, 12.154], [4.971, 0.527, 5.746], [0.806, 8.264, 12.12], [1.742, 9.541, 5.554], [8.386, 3.6, 12.753], [8.966, 5.626, 8.447], [8.149, 6.254, 10.87], [9.14, 2.2, 12.463], [0.643, 9.047, 7.911], [0.4, 2.81, 6.674], [0.415, 1.211, 10.22], [2.182, 4.626, 6.215], [3.436, 8.823, 12.285], [10.101, 1.888, 13.77], [7.006, 9.18, 5.501], [5.868, 2.868, 6.19], [1.496, 6.551, 7.984], [10.315, 5.756, 6.155], [2.308, 8.001, 11.502], [6.532, 8.115, 10.023], [8.16, 8.385, 6.334], [6.754, 0.702, 11.183], [9.139, 1.758, 16.093], [10.125, 0.452, 6.283], [8.85, 5.644, 6.824], [2.013, 1.533, 10.201], [0.329, 9.528, 6.373], [2.293, 8.405, 9.942], [4.987, 1.571, 8.249], [10.125, 2.252, 11.179], [2.508, 6.407, 11.568], [9.874, 1.693, 7.255], [0.097, 10.224, 10.705], [6.16, 2.118, 10.704], [2.157, 7.042, 5.476], [3.422, 0.897, 13.185], [4.298, 10.091, 12.914], [2.106, 3.862, 11.258], [10.086, 7.68, 9.84], [5.635, 9.435, 7.666], [4.702, 1.822, 6.657], [6.578, 3.609, 8.551], [3.113, 8.473, 7.528], [1.408, 5.21, 11.743], [8.635, 8.744, 11.659], [1.97, 3.516, 8.563], [2.592, 3.052, 9.98], [10.328, 1.296, 8.74], [8.047, 4.34, 6.36], [5.503, 2.673, 9.349], [7.188, 3.207, 7.082], [5.518, 9.542, 6.052], [3.404, 2.042, 21.837], [10.403, 0.572, 23.23], [1.568, 7.229, 18.219], [6.899, 2.042, 21.841], [5.148, 4.529, 23.607], [5.154, 6.97, 23.658], [5.056, 8.704, 19.905], [5.155, 9.779, 23.603], [10.443, 3.399, 18.08], [6.965, 8.905, 18.05], [8.568, 5.971, 19.851], [3.298, 10.067, 19.412], [1.611, 3.4, 20.043], [10.33, 4.78, 19.545], [10.4, 4.57, 21.65], [10.398, 7.293, 21.844], [10.408, 9.821, 21.646], [8.665, 0.684, 19.703], [1.656, 9.776, 23.601], [5.083, 7.423, 18.305], [3.401, 4.57, 21.651], [3.456, 4.768, 19.506], [10.401, 2.044, 21.844], [6.908, 4.74, 19.547], [1.623, 0.685, 19.84], [3.401, 7.291, 21.847], [8.649, 4.529, 23.605], [8.724, 8.645, 20.004], [6.906, 7.289, 21.838], [1.588, 2.179, 18.375], [8.6, 7.412, 18.434], [1.556, 8.594, 19.866], [1.655, 1.718, 23.653], [3.404, 0.572, 23.228], [4.938, 2.134, 17.797], [8.647, 6.974, 23.664], [4.989, 1.025, 16.109], [7.313, 5.658, 15.002], [8.637, 3.374, 20.017], [3.407, 9.816, 21.646], [6.902, 5.823, 23.234], [8.65, 3.159, 22.132], [5.266, 3.403, 19.821], [3.174, 8.706, 17.823], [5.328, 3.782, 16.686], [5.209, 5.925, 19.742], [6.9, 0.574, 23.232], [8.651, 8.409, 22.129], [5.006, 0.701, 19.473], [1.649, 4.526, 23.606], [8.655, 9.782, 23.597], [8.219, 8.987, 15.331], [8.736, 2.152, 18.193], [1.651, 8.407, 22.129], [4.645, 9.508, 14.42], [10.238, 6.236, 18.006], [7.707, 3.892, 17.795], [5.149, 1.722, 23.66], [5.15, 3.161, 22.132], [5.154, 8.407, 22.131], [1.645, 6.968, 23.659], [6.902, 9.819, 21.649], [10.397, 5.822, 23.235], [6.818, 10.27, 19.534], [1.614, 5.861, 19.691], [1.652, 3.16, 22.13], [3.398, 5.821, 23.237], [1.269, 2.233, 15.854], [8.649, 1.722, 23.659], [6.902, 4.567, 21.65], [10.398, 10.012, 19.551], [6.874, 6.286, 17.851], [5.205, 7.931, 16.337], [9.98, 4.211, 15.228], [8.648, 4.837, 13.989], [10.202, 10.096, 16.112], [3.214, 8.271, 15.607], [10.233, 8.744, 17.825], [10.479, 0.789, 17.928], [5.662, 10.338, 12.028], [2.996, 1.028, 15.235], [6.248, 9.779, 16.03], [7.885, 7.493, 14.302], [1.72, 9.826, 15.479], [6.721, 4.852, 16.523], [3.407, 6.244, 18.018], [1.582, 6.856, 15.944], [6.927, 1.167, 17.909], [3.096, 0.909, 17.762], [0.562, 5.881, 14.813], [9.48, 6.54, 14.002], [3.212, 3.386, 18.076]]}, "structure_after_r2SCAN": {"cell_angstrom": [10.5, 10.5, 29.0], "elements": "Si O O O O Si Si O O O Si O Si O O Si Si O Si Si O O O O O O O Si O O Si O O O O O O O Si O Si Si O O Si O Si O O O O Si O O O O Si O O O Si O O Si O O Si O O Si Si Si O Hf Hf O O O O O O O O Hf O Hf O O O O O Hf O Hf O Hf O O O O O Hf Hf O O Hf Hf O O O O O Hf Hf O O O O Hf Hf O O O O Hf Hf O O O O Hf Hf O O Hf Hf O Hf Hf O O O Hf O O O Ga Lu Lu O O O Lu Lu Ga O Ga O O O O Ga O O", "tags": "00000101101101110010101010110010110000110110010101101101111000011010010022122212111111222121212112212111221211122211112212211211122222211221221111111111111111111111", "positions_angstrom": [[2.89, 8.423, 5.911], [7.888, 6.806, 6.259], [8.286, 2.009, 7.237], [9.665, 8.575, 5.763], [4.387, 8.602, 5.336], [9.926, 2.47, 15.171], [6.776, 9.222, 8.792], [4.136, 3.366, 9.873], [0.93, 4.938, 13.278], [8.072, 8.752, 7.928], [10.031, 8.721, 11.09], [0.016, 5.275, 10.718], [1.938, 3.24, 6.978], [7.092, 0.003, 9.73], [6.538, 7.399, 12.663], [9.404, 6.133, 9.92], [1.843, 8.073, 8.452], [3.144, 2.26, 6.498], [7.318, 7.594, 11.269], [1.388, 6.0, 6.453], [7.925, 0.923, 12.134], [4.971, 0.527, 5.746], [0.688, 8.215, 12.137], [1.742, 9.541, 5.554], [8.183, 3.5, 12.574], [8.966, 5.626, 8.447], [8.066, 6.208, 10.842], [8.999, 2.129, 12.356], [0.643, 9.047, 7.911], [0.4, 2.81, 6.674], [0.378, 1.17, 10.22], [2.182, 4.626, 6.215], [3.332, 8.72, 12.215], [9.944, 1.822, 13.66], [7.006, 9.18, 5.501], [5.868, 2.868, 6.19], [1.496, 6.551, 7.984], [10.315, 5.756, 6.155], [2.173, 7.912, 11.496], [6.473, 8.087, 9.955], [8.16, 8.385, 6.334], [6.652, 0.664, 11.158], [8.718, 1.598, 15.844], [10.125, 0.452, 6.283], [8.85, 5.644, 6.824], [1.976, 1.495, 10.197], [0.329, 9.528, 6.373], [2.213, 8.354, 9.957], [4.987, 1.571, 8.249], [10.03, 2.216, 11.12], [2.37, 6.328, 11.604], [9.874, 1.693, 7.255], [0.017, 10.192, 10.723], [6.125, 2.109, 10.698], [2.157, 7.042, 5.476], [3.186, 0.803, 12.993], [4.13, 10.033, 12.796], [2.056, 3.798, 11.263], [10.008, 7.655, 9.855], [5.635, 9.435, 7.666], [4.702, 1.822, 6.657], [6.578, 3.609, 8.551], [3.113, 8.473, 7.528], [1.288, 5.11, 11.732], [8.521, 8.677, 11.665], [1.97, 3.516, 8.563], [2.566, 3.013, 9.976], [10.328, 1.296, 8.74], [8.047, 4.34, 6.36], [5.487, 2.683, 9.344], [7.188, 3.207, 7.082], [5.518, 9.542, 6.052], [2.898, 1.763, 21.566], [9.897, 0.292, 22.959], [1.1, 7.018, 17.972], [6.393, 1.762, 21.57], [4.642, 4.25, 23.336], [4.648, 6.691, 23.387], [4.558, 8.457, 19.657], [4.649, 9.499, 23.332], [9.94, 3.161, 17.838], [6.502, 8.652, 17.847], [8.078, 5.721, 19.572], [2.824, 9.841, 19.169], [1.1, 3.157, 19.782], [9.846, 4.544, 19.281], [9.894, 4.29, 21.379], [9.892, 7.014, 21.574], [9.902, 9.541, 21.375], [8.185, 0.436, 19.464], [1.15, 9.496, 23.33], [4.604, 7.19, 18.058], [2.894, 4.291, 21.38], [2.959, 4.554, 19.254], [9.895, 1.765, 21.573], [6.418, 4.49, 19.279], [1.13, 0.434, 19.583], [2.895, 7.011, 21.576], [8.143, 4.25, 23.334], [8.256, 8.382, 19.742], [6.399, 7.01, 21.568], [1.107, 1.943, 18.121], [8.128, 7.169, 18.166], [1.072, 8.349, 19.619], [1.149, 1.438, 23.382], [2.898, 0.292, 22.957], [4.455, 1.95, 17.608], [8.141, 6.694, 23.394], [4.539, 0.938, 15.878], [6.903, 5.489, 14.791], [8.126, 3.114, 19.748], [2.901, 9.536, 21.375], [6.396, 5.544, 22.963], [8.143, 2.88, 21.861], [4.79, 3.142, 19.567], [2.702, 8.498, 17.582], [4.817, 3.647, 16.533], [4.737, 5.676, 19.486], [6.394, 0.294, 22.962], [8.145, 8.13, 21.858], [4.548, 0.458, 19.235], [1.143, 4.246, 23.335], [8.149, 9.503, 23.327], [7.83, 8.822, 15.219], [8.246, 1.908, 17.957], [1.144, 8.127, 21.858], [4.417, 9.43, 14.284], [9.771, 5.999, 17.735], [7.226, 3.64, 17.519], [4.643, 1.443, 23.389], [4.644, 2.882, 21.861], [4.648, 8.128, 21.86], [1.139, 6.688, 23.388], [6.396, 9.54, 21.378], [9.89, 5.542, 22.964], [6.349, 10.017, 19.304], [1.123, 5.62, 19.429], [1.146, 2.88, 21.859], [2.892, 5.542, 22.966], [0.88, 2.132, 15.809], [8.143, 1.443, 23.388], [6.396, 4.288, 21.38], [9.916, 9.763, 19.294], [6.4, 6.06, 17.59], [4.773, 7.777, 16.127], [9.604, 4.093, 15.105], [8.294, 4.716, 13.836], [9.802, 9.899, 15.856], [2.818, 8.184, 15.368], [9.779, 8.513, 17.559], [9.985, 0.555, 17.681], [5.507, 10.318, 11.942], [2.588, 0.985, 14.996], [5.865, 9.687, 15.909], [7.506, 7.332, 14.202], [1.339, 9.753, 15.218], [6.243, 4.646, 16.276], [2.93, 6.024, 17.783], [1.166, 6.788, 15.767], [6.464, 0.873, 17.622], [2.655, 0.698, 17.543], [0.182, 5.728, 14.699], [9.124, 6.411, 13.887], [2.722, 3.168, 17.85]]}, "run_times": ["melt and quench of 2 cells with the learned potential PET-MAD, 64 runs (164 atoms): 2,019 to 6,539 s each on 4 vCPUs (AMD EPYC, Intel Xeon).", "r²SCAN relaxation, 128 runs (164 atoms): 152 to 1,283 s each on 16 vCPUs (AMD EPYC, Intel Xeon).", "HSE06 single point, 3 runs (164 atoms): 629 to 732 s each on 16 vCPUs (AMD EPYC)."]}